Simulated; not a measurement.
{"formula": "Zr6FeGa2", "space_group": "P-62m", "property": "magnetic ground state among collinear orders", "method": {"name": "r²SCAN", "program": "dft", "known_error": "On metals of V to Ni other than oxides and halides in our tests, it told rightly whether a magnet has a net moment or is an antiferromagnet in 82 of 96, made strong magnets' net moments 14% too large on average, and gave moments to 13 of 22 that have no magnetic order."}, "notes": ["The moments are spins alone, and a site's is that within a sphere whose radius is about 0.4 of its atom's shortest bond.", "A label such as Zr2 counts that element's sites, in the structure's order.", "r²SCAN puts the magnetic metals Cr, Fe and Co too low in energy beside many of their compounds, so one that has been made can seem unstable, most of all where that element is among its competing phases.", "r²SCAN can give a metal moments that are too large, or that the real one lacks, and can choose the wrong order."], "caution": "Some of these results are doubtful; see the notes after them.", "structure": {"cell": {"a": 7.844, "c": 3.363}, "sites": [["Zr", "3f", 0.4021, 0, 0], ["Zr", "3g", 0.7501, 0, 0.5], ["Fe", "1a", 0, 0, 0], ["Ga", "2d", "1/3", "2/3", 0.5]], "relaxed_in": "r²SCAN", "starting_structure": "a calculated one from the Materials Project"}, "values": {"magnetic_order": "antiferromagnetic", "kind_of_order_is_decided_in_this_method": true, "net_moment_μB_per_formula_unit": 0.0, "site_moments_μB": {"Zr2": [0.14, -0.14], "Fe": [1.37, -1.37]}, "list_of_orders": [{"order": "the ground state's order (spins opposed in none of the Fe–Fe pairs at 3.37 Å and 2/3 at 7.83 Å)", "energy_meV_per_magnetic_atom": -13.5}, {"order": "parallel spins on Fe", "energy_meV_per_magnetic_atom": 0}, {"order": "spins opposed in half of the Fe–Fe pairs at 3.37 Å and 2/3 at 7.83 Å", "energy_meV_per_magnetic_atom": 23}, {"order": "spins opposed in half of the Fe–Fe pairs at 3.37 Å and none at 7.83 Å", "energy_meV_per_magnetic_atom": 25}, {"order": "spins opposed in all of the Fe–Fe pairs at 3.37 Å and 2/3 at 7.83 Å (0.7 μB on Fe)", "energy_meV_per_magnetic_atom": 44}]}, "ground_state": {"method": "r²SCAN", "program": "dft", "energy_above_hull_meV_per_atom": 40}, "notes_on_the_results": {"notes": ["By their coarse meshes of k-points, the list's energies can be several meV off.", "Spins are parallel out to 6.73 Å, and opposed in 2/3 of the Fe–Fe pairs at 7.84 Å and in 2/3 at 8.53 Å. The spins form alternating (100) layers, 6.8 Å apart.", "This is the lowest state found from 11 collinear starts. The list's distances and energies, per Fe, are from rougher runs with fewer k-points, on the structure relaxed from parallel spins. With the two compared states relaxed and with the full k-points, this state lies 11.3 meV per Fe below the state whose large Fe spins are parallel. The list leaves out further states, from +45 up."]}}